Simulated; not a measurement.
{"formula": "Li4Al3Ge3O12Cl", "space_group": "P-43n", "property": "Bader charges", "method": {"name": "r²SCAN, with Bader's analysis of the density", "program": "our DFT code", "known_error": "In our tests on over 100 crystals, our DFT code's and VASP's mean charges of an element differed by 0.01 e in the median, and by about 0.3 e at most, in perchlorates, where our DFT code's match a calculation with all the electrons."}, "notes": ["A Bader charge is not an oxidation state: in a salt it's usually smaller, and in an alloy it also counts how the atoms share the space.", "Our own script averages the atoms' charges, and gives any maximum of the density on a bond between two like atoms of a non-metal or metalloid to those atoms.", "The remaining notes are on the crystal's structure and ground state.", "The gap in r²SCAN is typically 20 to 30% too narrow, by our tests."], "structure": {"cell": {"a": 8.591}, "sites": [["Li", "8e", 0.1717, 0.1717, 0.1717], ["Al", "6c", 0.25, 0.5, 0], ["Ge", "6d", 0.25, 0, 0.5], ["O", "24i", 0.1002, 0.3634, 0.6371], ["Cl", "2a", 0, 0, 0]], "relaxed_in": "r²SCAN", "starting_structure": "a calculated one from the Materials Project"}, "values": {"mean_charges_e": {"Li": 0.91, "Al": 2.57, "Ge": 2.49, "O": -1.49, "Cl": -0.9}, "mean_basin_volumes_Å3": {"Li": 3.5, "Al": 3.5, "Ge": 7.8, "O": 18.4, "Cl": 44.9}}, "ground_state": {"method": "r²SCAN", "program": "our DFT code", "energy_above_hull_meV_per_atom": 12, "magnetic_order": "none"}, "run_times": {"this_property": ["Our DFT code, r²SCAN single point with Bader charges (46 atoms, 54 k-points): 58 s on 4 vCPUs (AMD EPYC)."]}}